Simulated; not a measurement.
{"series": "Guests in place of Ir at 0.3 and 4.4 Å in IrAl(110)", "what_changes": "the guest", "about": "These values are gathered from the members' own records, and the series may have further members that aren't given here. A pair of members is compared in the methods that have both. The methods disagree on it if two put it in opposite orders, each by more than any stated margin, and it's otherwise too close to tell if one is within that margin. Signs are counted likewise. A percentage is null where the mean size is within the margin. Agreement between methods doesn't show that they're right.", "quantities": [{"quantity": "the formation energy at the inner site, in eV", "methods_and_checks": ["Plane-wave PAW DFT in VASP 6.6.1, with its usual datasets at 450 eV. rev-vdW-DF2 made the structures, from the proposals of the learned potential PET-MAD. RPBE, BEEF-vdW and r²SCAN+rVV10 are single points on those, with all lengths scaled to each one's own lattice. The face is an ideal one, in a small cell with no other defect, and energies are electronic unless they say otherwise. The outer site is that element's outermost, and the inner one the deepest that was calculated on the same sublattice, each with its depth under the face's outermost atoms. B, C, N, O, P, S, the halogens, Ga, As, In and Sb are counted from their hydrides less H2, H from H2, Mn from its free atom, and the rest from their solids. Our check against measurements, mostly quoted ones, had only lone atoms in pure metals, with no halogen and only two on a lattice site. It added the interstitials' zero-point energies. For the deepest H's energy against the enthalpy of solution in the bulk, in 14 cases (H), rev-vdW-DF2 was off by a mean 0.11 eV (24% of their mean size), and by 21% in the changes between them, which met our mark. The first figure is 42% in RPBE, 52% in BEEF-vdW and 23% in r²SCAN+rVV10. For the face's state against the deepest, beside the enthalpy of segregation, in 15 cases (C, S, Si and H), rev-vdW-DF2 was off by a mean 0.29 eV (23% of their mean size), and by 56% in the changes between them, which missed our mark. The first figure is 25% in RPBE, 25% in BEEF-vdW and 30% in r²SCAN+rVV10. Those on a lattice site were off by 0.70 eV (50%) and 0.75 eV (79%), against measurements that we had marked beforehand as weak."], "members": [{"member": "H", "note": "At 0.3 Å the guest lies 2.4 Å off the site, at the side of the vacancy, whose own cost these energies include. At 4.4 Å the guest lies 1.3 Å off the site, at the side of the vacancy, whose own cost these energies include.", "rev-vdW-DF2": 1.89, "RPBE": 1.93, "BEEF-vdW": 2.2, "r²SCAN+rVV10": 2.06}, {"member": "N", "note": "At 0.3 Å the guest lies 1.3 Å off the site, beside or over the vacancy, rather than in it. At 4.4 Å the guest lies 1.3 Å off the site, beside or over the vacancy, rather than in it.", "rev-vdW-DF2": 3.63, "RPBE": 4.14, "BEEF-vdW": 3.94, "r²SCAN+rVV10": 4.15}, {"member": "O", "note": "At 0.3 Å the guest lies 2.3 Å off the site, beside or over the vacancy, rather than in it. At 4.4 Å the guest lies 1.2 Å off the site, beside or over the vacancy, rather than in it. The state at 0.3 Å isn't the lowest that was found. A structure with the guest over 2.4 Å from the site lies 0.91 eV lower, in rev-vdW-DF2 on the structures' mesh, and such structures weren't sought for themselves. The state at 2.3 Å isn't the lowest that was found. A structure with the guest over 2.4 Å from the site lies 1.02 eV lower, in rev-vdW-DF2 on the structures' mesh, and such structures weren't sought for themselves.", "rev-vdW-DF2": 2.23, "RPBE": 2.78, "BEEF-vdW": 2.57, "r²SCAN+rVV10": 2.57}, {"member": "F", "note": "At 0.3 Å the guest lies 2.1 Å off the site, beside or over the vacancy, rather than in it.", "rev-vdW-DF2": 2.65, "RPBE": 3.09, "BEEF-vdW": 2.88, "r²SCAN+rVV10": 3.01}, {"member": "Mg", "rev-vdW-DF2": 1.85, "RPBE": 1.86, "BEEF-vdW": 1.94, "r²SCAN+rVV10": 2.04}, {"member": "Al", "rev-vdW-DF2": 1.85, "RPBE": 1.8, "BEEF-vdW": 1.9, "r²SCAN+rVV10": 1.97}, {"member": "Si", "note": "The state at 2.3 Å isn't the lowest that was found. A structure with one of the film's atoms moved by over 1.5 Å lies 0.43 eV lower, in rev-vdW-DF2 on the structures' mesh, and such structures weren't sought for themselves.", "rev-vdW-DF2": 2.97, "RPBE": 2.91, "BEEF-vdW": 3.04, "r²SCAN+rVV10": 3.3}, {"member": "P", "note": "At 0.3 Å the guest lies 2.0 Å off the site, beside or over the vacancy, rather than in it.", "rev-vdW-DF2": 2.89, "RPBE": 3.32, "BEEF-vdW": 3.13, "r²SCAN+rVV10": 3.55}, {"member": "S", "note": "At 0.3 Å the guest lies 1.9 Å off the site, beside or over the vacancy, rather than in it. The state at 0.3 Å isn't the lowest that was found. A structure with the guest over 2.4 Å from the site lies 0.37 eV lower, in rev-vdW-DF2 on the structures' mesh, and such structures weren't sought for themselves. The state at 2.3 Å isn't the lowest that was found. A structure with the guest over 2.4 Å from the site lies 2.24 eV lower, in rev-vdW-DF2 on the structures' mesh, and such structures weren't sought for themselves.", "rev-vdW-DF2": 3.52, "RPBE": 4.12, "BEEF-vdW": 3.89, "r²SCAN+rVV10": 4.26}, {"member": "Cl", "note": "The state at 2.3 Å isn't the lowest that was found. A structure with the guest over 2.4 Å from the site lies 3.41 eV lower, in rev-vdW-DF2 on the structures' mesh, and such structures weren't sought for themselves.", "rev-vdW-DF2": 5.11, "RPBE": 5.75, "BEEF-vdW": 5.51, "r²SCAN+rVV10": 5.88}, {"member": "Sc", "rev-vdW-DF2": 1.26, "RPBE": 1.36, "BEEF-vdW": 1.37, "r²SCAN+rVV10": 1.55}, {"member": "Ti", "rev-vdW-DF2": 1.54, "RPBE": 1.53, "BEEF-vdW": 1.62, "r²SCAN+rVV10": 1.76}, {"member": "Ni"}, {"member": "Cu", "rev-vdW-DF2": 1.5, "RPBE": 1.47, "BEEF-vdW": 1.54, "r²SCAN+rVV10": 1.68}, {"member": "Zn", "rev-vdW-DF2": 1.98, "RPBE": 1.97, "BEEF-vdW": 2.06, "r²SCAN+rVV10": 2.13}, {"member": "Ge", "rev-vdW-DF2": 3.26, "RPBE": 3.23, "BEEF-vdW": 3.36, "r²SCAN+rVV10": 3.65}, {"member": "As", "note": "At 0.3 Å the guest lies 2.1 Å off the site, beside or over the vacancy, rather than in it.", "rev-vdW-DF2": 2.68, "RPBE": 3.13, "BEEF-vdW": 2.9, "r²SCAN+rVV10": 3.38}, {"member": "Br", "rev-vdW-DF2": 5.81, "RPBE": 6.46, "BEEF-vdW": 6.26, "r²SCAN+rVV10": 6.78}, {"member": "Zr", "rev-vdW-DF2": 2.13, "RPBE": 2.1, "BEEF-vdW": 2.19, "r²SCAN+rVV10": 2.49}, {"member": "Nb", "rev-vdW-DF2": 2.65, "RPBE": 2.59, "BEEF-vdW": 2.64, "r²SCAN+rVV10": 3.0}, {"member": "Mo", "note": "The state at 0.3 Å may be a magnet, as its test with spin gave no usable energy.", "rev-vdW-DF2": 2.16, "RPBE": 2.13, "BEEF-vdW": 2.1, "r²SCAN+rVV10": 2.39}, {"member": "Ru"}, {"member": "Rh"}, {"member": "Pd"}, {"member": "Ag", "rev-vdW-DF2": 2.16, "RPBE": 2.23, "BEEF-vdW": 2.36, "r²SCAN+rVV10": 2.49}, {"member": "Sn", "rev-vdW-DF2": 3.97, "RPBE": 4.0, "BEEF-vdW": 4.1, "r²SCAN+rVV10": 4.32}, {"member": "Sb", "note": "At 0.3 Å the guest lies 2.1 Å off the site, beside or over the vacancy, rather than in it.", "rev-vdW-DF2": 3.23, "RPBE": 3.63, "BEEF-vdW": 3.4, "r²SCAN+rVV10": 3.81}, {"member": "I", "rev-vdW-DF2": 6.7, "RPBE": 7.3, "BEEF-vdW": 7.08, "r²SCAN+rVV10": 7.74}, {"member": "Hf", "rev-vdW-DF2": 1.98, "RPBE": 1.95, "BEEF-vdW": 2.05, "r²SCAN+rVV10": 2.27}, {"member": "Ta", "rev-vdW-DF2": 2.89, "RPBE": 2.82, "BEEF-vdW": 2.91, "r²SCAN+rVV10": 3.25}, {"member": "W", "rev-vdW-DF2": 2.96, "RPBE": 2.96, "BEEF-vdW": 2.96, "r²SCAN+rVV10": 3.27}, {"member": "Pt", "r²SCAN+rVV10": 0.3}]}, {"quantity": "the energy at the outer site over that at the inner, in eV", "methods_and_checks": ["Plane-wave PAW DFT in VASP 6.6.1, with its usual datasets at 450 eV. rev-vdW-DF2 made the structures, from the proposals of the learned potential PET-MAD. RPBE, BEEF-vdW and r²SCAN+rVV10 are single points on those, with all lengths scaled to each one's own lattice. The face is an ideal one, in a small cell with no other defect, and energies are electronic unless they say otherwise. The outer site is that element's outermost, and the inner one the deepest that was calculated on the same sublattice, each with its depth under the face's outermost atoms. B, C, N, O, P, S, the halogens, Ga, As, In and Sb are counted from their hydrides less H2, H from H2, Mn from its free atom, and the rest from their solids. Our check against measurements, mostly quoted ones, had only lone atoms in pure metals, with no halogen and only two on a lattice site. It added the interstitials' zero-point energies. For the deepest H's energy against the enthalpy of solution in the bulk, in 14 cases (H), rev-vdW-DF2 was off by a mean 0.11 eV (24% of their mean size), and by 21% in the changes between them, which met our mark. The first figure is 42% in RPBE, 52% in BEEF-vdW and 23% in r²SCAN+rVV10. For the face's state against the deepest, beside the enthalpy of segregation, in 15 cases (C, S, Si and H), rev-vdW-DF2 was off by a mean 0.29 eV (23% of their mean size), and by 56% in the changes between them, which missed our mark. The first figure is 25% in RPBE, 25% in BEEF-vdW and 30% in r²SCAN+rVV10. Those on a lattice site were off by 0.70 eV (50%) and 0.75 eV (79%), against measurements that we had marked beforehand as weak."], "members": [{"member": "H", "note": "At 0.3 Å the guest lies 2.4 Å off the site, at the side of the vacancy, whose own cost these energies include. At 4.4 Å the guest lies 1.3 Å off the site, at the side of the vacancy, whose own cost these energies include.", "rev-vdW-DF2": -1.1, "RPBE": -0.98, "BEEF-vdW": -1.11, "r²SCAN+rVV10": -1.17}, {"member": "N", "note": "At 0.3 Å the guest lies 1.3 Å off the site, beside or over the vacancy, rather than in it. At 4.4 Å the guest lies 1.3 Å off the site, beside or over the vacancy, rather than in it.", "rev-vdW-DF2": -0.84, "RPBE": -0.83, "BEEF-vdW": -0.87, "r²SCAN+rVV10": -0.95}, {"member": "O", "note": "At 0.3 Å the guest lies 2.3 Å off the site, beside or over the vacancy, rather than in it. At 4.4 Å the guest lies 1.2 Å off the site, beside or over the vacancy, rather than in it. The state at 0.3 Å isn't the lowest that was found. A structure with the guest over 2.4 Å from the site lies 0.91 eV lower, in rev-vdW-DF2 on the structures' mesh, and such structures weren't sought for themselves. The state at 2.3 Å isn't the lowest that was found. A structure with the guest over 2.4 Å from the site lies 1.02 eV lower, in rev-vdW-DF2 on the structures' mesh, and such structures weren't sought for themselves.", "rev-vdW-DF2": -1.0, "RPBE": -1.18, "BEEF-vdW": -1.13, "r²SCAN+rVV10": -1.1}, {"member": "F", "note": "At 0.3 Å the guest lies 2.1 Å off the site, beside or over the vacancy, rather than in it.", "rev-vdW-DF2": -2.77, "RPBE": -2.82, "BEEF-vdW": -2.82, "r²SCAN+rVV10": -3.01}, {"member": "Mg", "rev-vdW-DF2": -1.7, "RPBE": -1.52, "BEEF-vdW": -1.56, "r²SCAN+rVV10": -1.74}, {"member": "Al", "rev-vdW-DF2": -1.69, "RPBE": -1.5, "BEEF-vdW": -1.51, "r²SCAN+rVV10": -1.68}, {"member": "Si", "note": "The state at 2.3 Å isn't the lowest that was found. A structure with one of the film's atoms moved by over 1.5 Å lies 0.43 eV lower, in rev-vdW-DF2 on the structures' mesh, and such structures weren't sought for themselves.", "rev-vdW-DF2": -2.16, "RPBE": -2.0, "BEEF-vdW": -2.0, "r²SCAN+rVV10": -2.33}, {"member": "P", "note": "At 0.3 Å the guest lies 2.0 Å off the site, beside or over the vacancy, rather than in it.", "rev-vdW-DF2": -2.22, "RPBE": -2.2, "BEEF-vdW": -2.17, "r²SCAN+rVV10": -2.61}, {"member": "S", "note": "At 0.3 Å the guest lies 1.9 Å off the site, beside or over the vacancy, rather than in it. The state at 0.3 Å isn't the lowest that was found. A structure with the guest over 2.4 Å from the site lies 0.37 eV lower, in rev-vdW-DF2 on the structures' mesh, and such structures weren't sought for themselves. The state at 2.3 Å isn't the lowest that was found. A structure with the guest over 2.4 Å from the site lies 2.24 eV lower, in rev-vdW-DF2 on the structures' mesh, and such structures weren't sought for themselves.", "rev-vdW-DF2": -3.62, "RPBE": -3.68, "BEEF-vdW": -3.68, "r²SCAN+rVV10": -4.17}, {"member": "Sc", "rev-vdW-DF2": -1.67, "RPBE": -1.6, "BEEF-vdW": -1.55, "r²SCAN+rVV10": -1.91}, {"member": "Ti", "rev-vdW-DF2": -1.26, "RPBE": -1.15, "BEEF-vdW": -1.12, "r²SCAN+rVV10": -1.47}, {"member": "Ni", "rev-vdW-DF2": -0.33, "BEEF-vdW": -0.28, "r²SCAN+rVV10": -0.36}, {"member": "Cu", "rev-vdW-DF2": -0.8, "BEEF-vdW": -0.77, "r²SCAN+rVV10": -0.84}, {"member": "Zn", "rev-vdW-DF2": -1.44, "RPBE": -1.36, "BEEF-vdW": -1.42, "r²SCAN+rVV10": -1.44}, {"member": "Ge", "rev-vdW-DF2": -2.41, "RPBE": -2.27, "BEEF-vdW": -2.3, "r²SCAN+rVV10": -2.58}, {"member": "As", "note": "At 0.3 Å the guest lies 2.1 Å off the site, beside or over the vacancy, rather than in it.", "rev-vdW-DF2": -2.67, "RPBE": -2.65, "BEEF-vdW": -2.63, "r²SCAN+rVV10": -3.08}, {"member": "Zr", "rev-vdW-DF2": -2.03, "RPBE": -1.9, "BEEF-vdW": -1.87, "r²SCAN+rVV10": -2.37}, {"member": "Nb", "rev-vdW-DF2": -1.43, "RPBE": -1.33, "BEEF-vdW": -1.26, "r²SCAN+rVV10": -1.72}, {"member": "Mo", "note": "The state at 0.3 Å may be a magnet, as its test with spin gave no usable energy.", "rev-vdW-DF2": -0.2, "BEEF-vdW": -0.05, "r²SCAN+rVV10": -0.28}, {"member": "Ru", "rev-vdW-DF2": 0.58, "RPBE": 0.57, "BEEF-vdW": 0.58, "r²SCAN+rVV10": 0.65}, {"member": "Rh", "rev-vdW-DF2": -0.03, "RPBE": -0.02, "BEEF-vdW": -0.03, "r²SCAN+rVV10": -0.04}, {"member": "Pd", "rev-vdW-DF2": -0.74, "RPBE": -0.71, "r²SCAN+rVV10": -0.83}, {"member": "Ag", "rev-vdW-DF2": -1.5, "RPBE": -1.49, "BEEF-vdW": -1.52, "r²SCAN+rVV10": -1.61}, {"member": "Sn", "rev-vdW-DF2": -3.33, "RPBE": -3.2, "BEEF-vdW": -3.24, "r²SCAN+rVV10": -3.49}, {"member": "Sb", "note": "At 0.3 Å the guest lies 2.1 Å off the site, beside or over the vacancy, rather than in it.", "rev-vdW-DF2": -3.95, "RPBE": -3.85, "BEEF-vdW": -3.86, "r²SCAN+rVV10": -4.34}, {"member": "Hf", "rev-vdW-DF2": -1.77, "RPBE": -1.65, "BEEF-vdW": -1.6, "r²SCAN+rVV10": -2.03}, {"member": "Ta", "rev-vdW-DF2": -1.53, "RPBE": -1.42, "BEEF-vdW": -1.34, "r²SCAN+rVV10": -1.83}, {"member": "W", "rev-vdW-DF2": -0.51, "RPBE": -0.46, "BEEF-vdW": -0.35, "r²SCAN+rVV10": -0.62}, {"member": "Pt", "rev-vdW-DF2": -0.84, "RPBE": -0.81, "BEEF-vdW": -0.83, "r²SCAN+rVV10": -0.94}]}]}